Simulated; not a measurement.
{"material": "amorphous AlPO₄ on monolayer MoS₂", "family": "amorphous insulators on monolayer channels", "design": {"channel": "MoS2", "host": "P", "guest": "Al", "share": 0.5, "nitrogen": 0}, "what": "one periodic stack of amorphous AlPO₄ and monolayer MoS₂, with two interfaces", "formula": "Al21Mo12H8O88P21S24", "method": "A stack is periodic, with one perfect trigonal prismatic sheet of 12 formula units between the two faces of a film of the insulator. The film was melted and quenched alone by the learned potential PET-MAD, with every mass set to 25 u, and four hydrogens on each face, which extra anions balance (two H₂O in an oxide). Restraints kept it within 21 Å, the anions apart, and each hydrogen on an anion near its face. That potential, with D3's dispersion, laid the sheet on the film and set the stack's height. Then r²SCAN+rVV10 relaxed its atoms for up to about eight steps at Γ, and r²SCAN at one other k-point lined up the sheet and the film's middle by the potentials at their atoms. The insulator's edges are medians over 6 cells of the glass alone, which PET-MAD quenched and r²SCAN relaxed. They are from PBE0 with 1/ε∞ of exact exchange, in one snapshot of PET-MAD's zero-point and 300 K vibrations. The sheet is cut from the 2H crystal, as r²SCAN+rVV10 relaxes that. Its edges are the free sheet's in HSE06, each moved as spin–orbit coupling moves r²SCAN's. The code is our DFT code, but for the crystal, the spin–orbit shifts and the glass's ε∞, which are VASP's.", "check_against_measurements": {"summary": "This method failed its check, against 20 barriers for holes by photoemission on MoS₂ and WS₂ of one or more layers. A change of insulator was 1.31 eV off (root mean square), where 0.5 was allowed and predicting no change gives 1.28. The values were 1.0 eV off, and the worst, one each of TiO₂ and ZnO, 2.5 eV. Three changes of channel on silica were 0.95 eV off, against 0.57. Six conduction edges by internal photoemission were from 0.4 eV too low to 1.4 eV too high. These figures are from before hydrogen was tethered to the anions in the melt. The channel's gap, which the barrier for electrons subtracts, is unchecked, as are the density, the permittivity and the bonds.", "properties": {}}, "caveats": ["The barriers rest on the dipoles of the film's faces, which the potential and the assumed amount of hydrogen set, and the standard errors leave that out. The potential feels no long-range field, and nothing keeps a film unpolarised. So a stack's barriers are for the film's middle, between faces whose own can differ by 2 eV. An insulator that is grown on a sheet may meet it quite differently, and its screening of the sheet's gap isn't included.", "A stack has a gap if r²SCAN gives it over 0.3 eV at its one k-point. The others are averaged in, and the mean is unsound if they are the majority.", "By our own rule, a cell is partly crystallised if its cations' strongest Bragg peak is over half a perfect crystal's. Glassy ones have 0.15 to 0.4 of it, and some lie between.", "The hybrid's gaps of these glasses can miss those of real films by about 2 eV either way. Silica's is 9.9 eV against a measured 8.9 (Afanas'ev and Stesmans, 2000).", "The quick quench leaves defects in some films, such as molecules of water, or silicon with under four anions."], "against_photoemission": "This very pair wasn't compared. In the check's Al₂O₃ on monolayer MoS₂, the insulator's conduction edge over the channel's valence edge is 0.31 eV above one group's measured value, and the barrier for holes is 0.61 eV below one group's measured value. In the check's Al₂O₃ on multilayer MoS₂, the barrier for holes is within 0.1 eV of the median of 2 series of measurements (whose values span 0.0 eV). In the check's Al₀.₅₇Hf₀.₄₃O₁.₇₂ on multilayer MoS₂, the barrier for holes is 0.18 eV below one group's measured value. In the check's Al₀.₇₁Hf₀.₂₉O₁.₆₅ on multilayer MoS₂, the barrier for holes is 0.25 eV below one group's measured value. This design may miss by another amount.", "this_stack": {"electron_barrier_ev": 3.635, "hole_barrier_ev": 3.345, "r2scan_gap_at_one_k_point_ev": 0.035}, "mean_of_all_stacks": {"electron_barrier_ev": 3.181, "hole_barrier_ev": 3.795, "percent_with_a_gap": 75.0}, "partly_crystallised": false, "strongest_bragg_peak_of_the_cations": 0.18, "closest_pair_across_without_hydrogen": {"atoms": "S–O", "angstrom": 2.55}, "hydrogens_on_no_anion": 0, "oxygens_with_two_or_more_hydrogens": 0, "quench_ps": 14.4, "structure_from_learned_potential": {"lattice_angstrom": [[11.0, 0.0, 0.0], [-5.5, 9.526, 0.0], [0.0, 0.0, 27.77]], "sites_fractional": [["Mo", 0.1831, 0.6812, 0.0569], ["S", 0.8509, 0.3491, 0.0004], ["S", 0.8494, 0.3475, 0.1125], ["Mo", 0.3503, 0.0144, 0.0572], ["S", 0.0166, 0.6816, 0.001], ["S", 0.0167, 0.6808, 0.113], ["Mo", 0.1844, 0.1815, 0.0572], ["S", 0.8521, 0.8468, 0.0011], ["S", 0.85, 0.8494, 0.1128], ["Mo", 0.3505, 0.5146, 0.057], ["S", 0.0196, 0.183, 0.0005], ["S", 0.0167, 0.1817, 0.1126], ["Mo", 0.5182, 0.8484, 0.0564], ["S", 0.1836, 0.5151, 0.0012], ["S", 0.1837, 0.5154, 0.1127], ["Mo", 0.5164, 0.3472, 0.0573], ["S", 0.1839, 0.0144, 0.0014], ["S", 0.1839, 0.0151, 0.1134], ["Mo", 0.6841, 0.6816, 0.057], ["S", 0.3507, 0.347, 0.0015], ["S", 0.3501, 0.3488, 0.113], ["Mo", 0.8516, 0.0153, 0.0557], ["S", 0.5179, 0.681, 0.0011], ["S", 0.5176, 0.6823, 0.1128], ["Mo", 0.6841, 0.1815, 0.0559], ["S", 0.35, 0.848, 0.0009], ["S", 0.3513, 0.8477, 0.1127], ["Mo", 0.8499, 0.5145, 0.0569], ["S", 0.5154, 0.1806, 0.0006], ["S", 0.518, 0.1808, 0.113], ["Mo", 0.0172, 0.8479, 0.0575], ["S", 0.6828, 0.5141, 0.0011], ["S", 0.6834, 0.5155, 0.1129], ["Mo", 0.0169, 0.3486, 0.0568], ["S", 0.6841, 0.0146, 0.9997], ["S", 0.6866, 0.0168, 0.1108], ["O", 0.4501, 0.5519, 0.6556], ["O", 0.8259, 0.4897, 0.5514], ["Al", 0.0281, 0.1845, 0.8156], ["O", 0.2443, 0.9529, 0.2773], ["P", 0.9296, 0.4738, 0.41], ["O", 0.1223, 0.5461, 0.8704], ["O", 0.3359, 0.2387, 0.3639], ["O", 0.3403, 0.502, 0.9159], ["O", 0.1417, 0.8898, 0.8079], ["O", 0.3515, 0.8071, 0.7902], ["Al", 0.4087, 0.9295, 0.3982], ["O", 0.1458, 0.2965, 0.3601], ["O", 0.6139, 0.9793, 0.6848], ["O", 0.3689, 0.045, 0.7457], ["Al", 0.713, 0.9434, 0.4097], ["Al", 0.0209, 0.5906, 0.7335], ["O", 0.4712, 0.777, 0.63], ["O", 0.7555, 0.6516, 0.4924], ["P", 0.4492, 0.6266, 0.609], ["O", 0.5782, 0.9759, 0.4088], ["O", 0.495, 0.7163, 0.7478], ["Al", 0.1627, 0.5488, 0.561], ["O", 0.0017, 0.5654, 0.7965], ["Al", 0.8627, 0.5779, 0.4978], ["O", 0.576, 0.2359, 0.7061], ["O", 0.846, 0.0406, 0.7225], ["O", 0.335, 0.8544, 0.3418], ["P", 0.7471, 0.5774, 0.6873], ["O", 0.9296, 0.8753, 0.4557], ["O", 0.8395, 0.4485, 0.454], ["O", 0.9064, 0.0951, 0.4225], ["O", 0.0906, 0.5648, 0.4241], ["O", 0.7656, 0.5966, 0.3058], ["P", 0.9207, 0.4542, 0.5818], ["O", 0.601, 0.3291, 0.8807], ["P", 0.1383, 0.3874, 0.7327], ["Al", 0.0942, 0.9418, 0.3065], ["Al", 0.8464, 0.8968, 0.8626], ["O", 0.5733, 0.9219, 0.1909], ["O", 0.0265, 0.7465, 0.3154], ["O", 0.8061, 0.2365, 0.6997], ["P", 0.818, 0.9639, 0.3103], ["O", 0.9252, 0.0531, 0.6014], ["P", 0.9947, 0.5536, 0.8512], ["P", 0.7868, 0.7992, 0.4813], ["O", 0.5642, 0.2403, 0.7955], ["Al", 0.7316, 0.6066, 0.2419], ["O", 0.0547, 0.5926, 0.5977], ["O", 0.2203, 0.6293, 0.5041], ["O", 0.3446, 0.4053, 0.3012], ["O", 0.425, 0.3229, 0.216], ["P", 0.3334, 0.8837, 0.2874], ["P", 0.528, 0.1907, 0.8509], ["O", 0.6164, 0.116, 0.8601], ["P", 0.4659, 0.2074, 0.7462], ["O", 0.9253, 0.9215, 0.2964], ["O", 0.1689, 0.1433, 0.2947], ["O", 0.8629, 0.442, 0.8721], ["O", 0.7407, 0.8807, 0.3556], ["O", 0.5747, 0.8432, 0.8267], ["O", 0.721, 0.831, 0.906], ["O", 0.1367, 0.76, 0.7222], ["Al", 0.7336, 0.3423, 0.6737], ["P", 0.946, 0.985, 0.558], ["O", 0.6414, 0.5774, 0.7238], ["O", 0.2944, 0.5505, 0.5931], ["P", 0.9012, 0.6017, 0.3193], ["O", 0.0204, 0.706, 0.8707], ["Al", 0.4094, 0.4648, 0.2396], ["O", 0.0432, 0.7017, 0.4854], ["O", 0.6524, 0.0121, 0.594], ["O", 0.7197, 0.8533, 0.6462], ["O", 0.7558, 0.2095, 0.2358], ["P", 0.2435, 0.2717, 0.3261], ["O", 0.2868, 0.5075, 0.2187], ["Al", 0.2463, 0.4933, 0.8658], ["O", 0.1996, 0.1354, 0.4394], ["Al", 0.0247, 0.0597, 0.457], ["O", 0.3669, 0.6008, 0.8223], ["O", 0.0224, 0.998, 0.6833], ["O", 0.995, 0.3928, 0.5502], ["O", 0.8844, 0.7307, 0.2133], ["Al", 0.851, 0.3889, 0.2384], ["O", 0.4836, 0.9873, 0.2725], ["O", 0.8857, 0.1222, 0.3234], ["P", 0.2636, 0.1012, 0.396], ["O", 0.0948, 0.4856, 0.7115], ["O", 0.1432, 0.9815, 0.3691], ["O", 0.8746, 0.7855, 0.8207], ["Al", 0.4738, 0.5673, 0.7167], ["O", 0.6726, 0.0716, 0.7673], ["P", 0.6235, 0.9106, 0.6319], ["O", 0.0587, 0.3314, 0.7807], ["P", 0.0079, 0.0933, 0.7176], ["O", 0.5522, 0.6484, 0.5719], ["O", 0.0443, 0.0864, 0.5199], ["O", 0.9727, 0.8725, 0.5814], ["O", 0.0799, 0.2493, 0.6986], ["Al", 0.6797, 0.0281, 0.8269], ["Al", 0.8933, 0.8818, 0.639], ["Al", 0.1865, 0.5793, 0.23], ["O", 0.0611, 0.0943, 0.7684], ["O", 0.0254, 0.942, 0.8791], ["O", 0.6757, 0.8063, 0.4516], ["Al", 0.6424, 0.0322, 0.2414], ["O", 0.8578, 0.0572, 0.8374], ["O", 0.836, 0.3594, 0.6225], ["O", 0.7176, 0.9392, 0.2695], ["O", 0.6744, 0.4619, 0.6502], ["P", 0.1631, 0.6848, 0.4655], ["O", 0.377, 0.1063, 0.8604], ["O", 0.8514, 0.7214, 0.6688], ["O", 0.2699, 0.7422, 0.2598], ["O", 0.891, 0.5631, 0.3767], ["O", 0.7217, 0.441, 0.2229], ["P", 0.7309, 0.0888, 0.7174], ["O", 0.5776, 0.6035, 0.2347], ["Al", 0.9677, 0.2196, 0.3736], ["Al", 0.2499, 0.8756, 0.7632], ["O", 0.8013, 0.8885, 0.5282], ["O", 0.8405, 0.5152, 0.712], ["O", 0.9123, 0.4814, 0.2967], ["O", 0.3807, 0.0739, 0.4093], ["P", 0.0218, 0.8321, 0.8425], ["O", 0.2942, 0.441, 0.7368], ["O", 0.0155, 0.4961, 0.2118], ["O", 0.2787, 0.8092, 0.4407], ["O", 0.9158, 0.3446, 0.3868], ["P", 0.4442, 0.7423, 0.7961], ["O", 0.1571, 0.2948, 0.8583], ["H", 0.3568, 0.2287, 0.2252], ["H", 0.9519, 0.7025, 0.2056], ["H", 0.5713, 0.8343, 0.1967], ["H", 0.6226, 0.3686, 0.2195], ["H", 0.1957, 0.2588, 0.882], ["H", 0.4365, 0.5259, 0.9132], ["H", 0.7067, 0.3812, 0.8772], ["H", 0.6246, 0.7954, 0.8973]]}, "structure_after_r2scan": {"lattice_angstrom": [[11.0, 0.0, 0.0], [-5.5, 9.526, 0.0], [0.0, 0.0, 27.77]], "sites_fractional": [["Mo", 0.1871, 0.7328, 0.0594], ["S", 0.8544, 0.4, 0.003], ["S", 0.8513, 0.3968, 0.115], ["Mo", 0.3525, 0.0645, 0.0603], ["S", 0.0193, 0.733, 0.0041], ["S", 0.0205, 0.7307, 0.1157], ["Mo", 0.1867, 0.232, 0.0617], ["S", 0.8548, 0.899, 0.0047], ["S", 0.8515, 0.8982, 0.1169], ["Mo", 0.3524, 0.5641, 0.0598], ["S", 0.0211, 0.2317, 0.0047], ["S", 0.0182, 0.2325, 0.1169], ["Mo", 0.5204, 0.8978, 0.0588], ["S", 0.1863, 0.5647, 0.0036], ["S", 0.1867, 0.5663, 0.1156], ["Mo", 0.5201, 0.3977, 0.0607], ["S", 0.1856, 0.0655, 0.005], ["S", 0.1872, 0.0647, 0.1174], ["Mo", 0.6868, 0.732, 0.0601], ["S", 0.3524, 0.3951, 0.0056], ["S", 0.3548, 0.4002, 0.1166], ["Mo", 0.8522, 0.0648, 0.0603], ["S", 0.5198, 0.7298, 0.0033], ["S", 0.5186, 0.7316, 0.115], ["Mo", 0.6865, 0.2322, 0.0583], ["S", 0.3528, 0.8995, 0.0034], ["S", 0.3549, 0.8979, 0.1158], ["Mo", 0.8525, 0.5648, 0.0598], ["S", 0.5175, 0.2313, 0.0036], ["S", 0.5211, 0.2309, 0.1158], ["Mo", 0.0198, 0.8985, 0.061], ["S", 0.6858, 0.5649, 0.0039], ["S", 0.6871, 0.5655, 0.1162], ["Mo", 0.0196, 0.3987, 0.06], ["S", 0.6877, 0.0646, 0.0024], ["S", 0.6841, 0.0648, 0.1138], ["O", 0.4524, 0.5444, 0.6539], ["O", 0.8291, 0.4788, 0.5505], ["Al", 0.0342, 0.1763, 0.8178], ["O", 0.2318, 0.9393, 0.2729], ["P", 0.9211, 0.4595, 0.4088], ["O", 0.1337, 0.5452, 0.8679], ["O", 0.3258, 0.223, 0.3604], ["O", 0.3541, 0.5178, 0.916], ["O", 0.1467, 0.8667, 0.8116], ["O", 0.3586, 0.7965, 0.7882], ["Al", 0.4034, 0.9162, 0.3931], ["O", 0.1368, 0.283, 0.3589], ["O", 0.6188, 0.9657, 0.6886], ["O", 0.3675, 0.0292, 0.7452], ["Al", 0.7076, 0.9297, 0.412], ["Al", 0.0225, 0.5752, 0.7324], ["O", 0.4799, 0.7736, 0.6299], ["O", 0.7523, 0.641, 0.4942], ["P", 0.4548, 0.6231, 0.6077], ["O", 0.5714, 0.9589, 0.4058], ["O", 0.5017, 0.7056, 0.7459], ["Al", 0.1678, 0.545, 0.5581], ["O", 0.0003, 0.5474, 0.795], ["Al", 0.86, 0.5672, 0.4968], ["O", 0.5783, 0.2155, 0.7031], ["O", 0.8517, 0.0297, 0.725], ["O", 0.338, 0.8503, 0.3349], ["P", 0.7485, 0.5608, 0.6862], ["O", 0.9233, 0.8627, 0.4558], ["O", 0.833, 0.4376, 0.4531], ["O", 0.9021, 0.084, 0.4248], ["O", 0.0828, 0.549, 0.4224], ["O", 0.7559, 0.5796, 0.3044], ["P", 0.9265, 0.4457, 0.58], ["O", 0.6131, 0.326, 0.8762], ["P", 0.1437, 0.3746, 0.7327], ["Al", 0.0826, 0.9271, 0.3041], ["Al", 0.847, 0.8803, 0.8617], ["O", 0.6218, 0.9157, 0.1899], ["O", 0.0173, 0.7326, 0.3138], ["O", 0.813, 0.2244, 0.6986], ["P", 0.8068, 0.9431, 0.314], ["O", 0.9361, 0.0409, 0.6029], ["P", 0.9966, 0.534, 0.8496], ["P", 0.7836, 0.7889, 0.4833], ["O", 0.5676, 0.2296, 0.7924], ["Al", 0.7188, 0.5872, 0.2407], ["O", 0.059, 0.5852, 0.5959], ["O", 0.2207, 0.6237, 0.5009], ["O", 0.3311, 0.3888, 0.2983], ["O", 0.3997, 0.3012, 0.2121], ["P", 0.3242, 0.8725, 0.2807], ["P", 0.532, 0.1843, 0.8489], ["O", 0.6113, 0.1015, 0.8588], ["P", 0.4717, 0.1879, 0.7438], ["O", 0.911, 0.9029, 0.2944], ["O", 0.1532, 0.1273, 0.2929], ["O", 0.8721, 0.4095, 0.8695], ["O", 0.7449, 0.8614, 0.361], ["O", 0.5814, 0.833, 0.8245], ["O", 0.721, 0.8101, 0.9046], ["O", 0.1362, 0.7457, 0.7224], ["Al", 0.7395, 0.3281, 0.6715], ["P", 0.9527, 0.9714, 0.5589], ["O", 0.6404, 0.5577, 0.7224], ["O", 0.3016, 0.5524, 0.5908], ["P", 0.8931, 0.5875, 0.3177], ["O", 0.0009, 0.6757, 0.8698], ["Al", 0.3939, 0.4471, 0.2369], ["O", 0.0396, 0.691, 0.4828], ["O", 0.6677, 0.015, 0.5993], ["O", 0.7265, 0.8442, 0.6482], ["O", 0.7534, 0.1948, 0.2373], ["P", 0.2309, 0.256, 0.324], ["O", 0.2733, 0.4916, 0.2157], ["Al", 0.256, 0.4903, 0.8656], ["O", 0.1949, 0.12, 0.437], ["Al", 0.0225, 0.0469, 0.4571], ["O", 0.3725, 0.5891, 0.8198], ["O", 0.0255, 0.9818, 0.6863], ["O", 0.0019, 0.3865, 0.5482], ["O", 0.8715, 0.7131, 0.2124], ["Al", 0.8429, 0.3741, 0.2377], ["O", 0.4691, 0.9714, 0.2599], ["O", 0.8756, 0.1017, 0.3263], ["P", 0.2562, 0.0859, 0.3928], ["O", 0.0982, 0.4707, 0.711], ["O", 0.1347, 0.9658, 0.3665], ["O", 0.8786, 0.7759, 0.8175], ["Al", 0.4776, 0.5562, 0.7148], ["O", 0.6854, 0.0719, 0.7692], ["P", 0.6329, 0.9049, 0.6345], ["O", 0.0676, 0.3214, 0.7814], ["P", 0.0125, 0.079, 0.7201], ["O", 0.5596, 0.6447, 0.5715], ["O", 0.0504, 0.0705, 0.5203], ["O", 0.9764, 0.8565, 0.582], ["O", 0.0846, 0.2339, 0.6999], ["Al", 0.6841, 0.0174, 0.8281], ["Al", 0.8994, 0.87, 0.6397], ["Al", 0.1754, 0.5664, 0.2253], ["O", 0.0661, 0.0831, 0.771], ["O", 0.0217, 0.9166, 0.8806], ["O", 0.6694, 0.7979, 0.4562], ["Al", 0.6425, 0.0166, 0.2416], ["O", 0.8629, 0.0461, 0.839], ["O", 0.8447, 0.3494, 0.621], ["O", 0.6913, 0.9153, 0.2787], ["O", 0.6768, 0.4455, 0.649], ["P", 0.1586, 0.6737, 0.462], ["O", 0.3806, 0.1093, 0.8579], ["O", 0.8521, 0.7055, 0.6685], ["O", 0.2551, 0.7283, 0.2547], ["O", 0.8834, 0.5483, 0.3751], ["O", 0.7112, 0.4226, 0.2217], ["P", 0.7386, 0.0797, 0.719], ["O", 0.5645, 0.582, 0.2324], ["Al", 0.9602, 0.2049, 0.3749], ["Al", 0.2498, 0.8581, 0.7637], ["O", 0.8052, 0.8795, 0.5305], ["O", 0.8416, 0.4984, 0.711], ["O", 0.9054, 0.4681, 0.2951], ["O", 0.375, 0.06, 0.4047], ["P", 0.019, 0.8111, 0.8427], ["O", 0.2999, 0.4294, 0.7353], ["O", 0.0032, 0.4839, 0.2092], ["O", 0.2701, 0.795, 0.4346], ["O", 0.9052, 0.3285, 0.3864], ["P", 0.4508, 0.7313, 0.7942], ["O", 0.164, 0.2901, 0.8603], ["H", 0.3298, 0.208, 0.2218], ["H", 0.9379, 0.6844, 0.2036], ["H", 0.6225, 0.8318, 0.1998], ["H", 0.6139, 0.3479, 0.2178], ["H", 0.1989, 0.2535, 0.8851], ["H", 0.4357, 0.5075, 0.9159], ["H", 0.7185, 0.3684, 0.8743], ["H", 0.6223, 0.7621, 0.898]]}, "definitions": "The barrier for holes is the channel's valence edge less the insulator's, and that for electrons is the insulator's conduction edge less the channel's. By our own rule, the glass's valence edge passes over one filled level for every 20 anions, which in oxides usually puts it 0.2 to 0.7 eV under the highest, and with nitrogen can put it further. Its conduction edge passes over up to as many empty levels that are spread over fewer than ten atoms.", "run_times": ["r²SCAN and HSE06 on the channel in our DFT code, 2 runs (3 to 12 atoms): 8 to 30 s each on 16 vCPUs (AMD EPYC, Intel Xeon).", "melt, quench and vibrations of the glass with PET-MAD, 6 runs (114 atoms): 1,860 to 2,666 s each on 4 vCPUs (AMD EPYC, Intel Xeon).", "r²SCAN relaxation of the glass in our DFT code, 6 runs (114 atoms): 264 to 468 s each on 16 vCPUs (AMD EPYC, Intel Xeon).", "levels of the glass in our DFT code, once with HSE06 and twice with dielectric-dependent PBE0, 6 runs (114 atoms): 201 to 422 s each on 16 vCPUs (AMD EPYC).", "melt and quench of the film with PET-MAD, 16 runs (138 atoms): 1,365 to 2,712 s each on 4 vCPUs (AMD EPYC, Intel Xeon).", "relaxation of the sheet on the film with PET-MAD and D3, 16 runs (174 atoms): 286 to 828 s each on 4 vCPUs (AMD EPYC, Intel Xeon).", "r²SCAN+rVV10 relaxation of the stack in our DFT code, 16 runs (174 atoms): 56 to 280 s each on 16 vCPUs (AMD EPYC, Intel Xeon)."]}